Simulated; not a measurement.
{"formula": "SrBi2O4", "space_group": "C2/m", "property": "point defect", "of": {"defect": "Ni on Bi's site", "site": ["Bi", "4i", 0.4248, 0, 0.7258]}, "method": {"name": "r²SCAN+rVV10 supercell at one k-point, searched from several starting structures in PBEsol, relaxed in VASP, given its energies by single points in our DFT code, corrected for its size, and set against HSE06's band edges, with VASP's changes of energy in a larger supercell of 140 atoms", "program": "VASP 6.6.1 for the supercells' structures, with our DFT code for their energies, our DFT code for the band edges and the permittivity, and pydefect 0.10.1 for the correction", "known_error": "Twenty-nine levels of Ti to Cu, nearly all in tetrahedral semiconductors, were 0.2 eV from measured ones on average, but both in gaps of over 3.5 eV were 0.8 too high; formation energies were 0.5 eV off for Schottky and Frenkel pairs, nearly all in halides, and a like calculation of neutral oxygen vacancies was 0.8 eV off; those tests had no larger supercell. All those tests but the oxygen vacancies' had VASP's energies for the supercells, and not our DFT code's. The cells weren't relaxed again in our DFT code, which would usually change the energies only slightly. A capture's relaxation and emission peak are more sensitive to that."}, "notes": ["The remaining notes are on the crystal's structure and ground state.", "Without spin–orbit coupling, a wide gap in r²SCAN+rVV10 of an oxide of Bi is typically within about 10% of the measured edge of absorption.", "With spin–orbit coupling a gap in r²SCAN+rVV10 is usually too narrow, so it needn't be nearer the real one than the gap without."], "caution": "Some of these results are doubtful; see the notes after them.", "values": {"host_band_gap_eV": 3.73, "stable_charges": [1, 0, -1, -2], "further_charges_may_be_stable": true, "transition_levels": [{"charges": "+1/0", "above_valence_band_eV": 0.83, "below_conduction_band_eV": 2.9}, {"charges": "0/-1", "above_valence_band_eV": 2.14, "below_conduction_band_eV": 1.59}, {"charges": "-1/-2", "above_valence_band_eV": 3.56, "below_conduction_band_eV": 0.17}], "formation_energy_with_fermi_level_at_valence_band_top_eV": {"+3": 0.78, "+1": 0.38, "0": 1.21, "-1": 3.35, "-2": 6.91}, "formation_energy_with_fermi_level_in_mid_gap_eV": 1.21, "growth_for_these_energies": {"favours_the_defect": "most", "chemical_potentials_from_elements_at_0_K_eV": {"Ni": -1.33, "Bi": -1.75}, "in_equilibrium_with": ["solid NiO from the Materials Project", "solid SrNiO₃ from our own calculations"]}, "unpaired_electrons": {"+1": 2, "0": 1, "-1": 2, "-2": 1}, "capture_of_a_carrier": {"charge_before": -1, "captures": "hole", "zero_phonon_line_eV": 2.14, "relaxation_energy_eV": 0.94, "mean_phonon_energy_meV": 49, "huang_rhys_factor": 19.0, "classical_barrier_to_nonradiative_capture_eV": 0.39, "emission_peak_if_radiative_eV": 1.2, "emission_width_at_300_K_eV": 0.59}}, "structure": {"cell": {"a": 19.22, "b": 4.328, "c": 5.991, "beta": 93.55}, "sites": [["Sr", "4i", 0.2349, 0, 0.2605], ["Bi", "4i", 0.101, 0, 0.8121], ["Bi", "4i", 0.4248, 0, 0.7258], ["O", "4i", 0.0914, 0, 0.1713], ["O", "4i", 0.2056, 0, 0.8501], ["O", "4i", 0.3267, 0, 0.5764], ["O", "4i", 0.4057, 0, 0.0739]], "relaxed_in": "r²SCAN+rVV10", "starting_structure": "a calculated one from the Materials Project"}, "ground_state": {"method": "r²SCAN+rVV10", "program": "our DFT code", "energy_above_hull_meV_per_atom": 0, "magnetic_order": "none"}, "notes_on_the_results": {"notes": ["Charges from +3 to −3 were calculated, in a supercell of 56 atoms whose images lie 10.5 Å apart. There, at one mean-value k-point, away from Γ, VASP relaxed 71 defect structures with PBEsol, and then, with r²SCAN+rVV10, the best at each charge that the defect held. A relaxation stops, often at its first step in the second functional, once it is predicted to gain under 4 meV more in the first or 8 meV in the second, and that gain is counted. One that runs out of steps may have up to 50 meV left. The size correction (after Kumagai and Oba) uses a static permittivity of 9 to 26 by axis. Each of two sites of Bi had its own search through the charges. The numbers here are for the site Bi2, on which the defect costs least in r²SCAN+rVV10, to within 0.05 eV, at a charge of 0.", "Aligned by the mean electrostatic potential, HSE06's valence-band top lies 0.52 eV below r²SCAN+rVV10's, and its conduction-band bottom 0.18 eV above r²SCAN+rVV10's, whose gap is 3.03 eV with the supercell's settings. These values leave out spin–orbit coupling, which narrows the ground state's gap by 0.17 eV. Unless it is said below, a deep level stays put while those edges move, so its depth changes by that edge's shift.", "The formation energies and levels are from single points in our DFT code with r²SCAN+rVV10, at the same k-point, on the structures that VASP relaxed: the perfect cell's and the defect's at charges of +3, +1, 0, −1 and −2. The elements' energies are our DFT code's too, as the chemical potentials are. The structures, the spins, the orbitals that decide which states count, the changes in the larger supercell and the relaxation that follows a capture are VASP's. So are r²SCAN's own gap and band edges above, and the energy by which the perfect crystal traps a carrier, which therefore compares only roughly with the energies here. Any other structure's energy is VASP's, plus the two codes' difference at the nearest of those charges.", "With r²SCAN+rVV10, VASP also relaxed the states that are stable or nearly so in a larger supercell, of 140 atoms whose images lie 14.5 Å apart, and corrected them likewise. That changed their energies by −0.02 eV at +1, −0.01 eV at 0, −0.05 eV at −1 and −0.45 eV at −2. The results include those changes, while the structures, the relaxation that follows a capture and any other state's energy are the first cell's. Counting from the valence-band top, the first cell alone gave (+1/0) at 0.82 eV; (0/−1) at 2.18 eV. A still larger cell might move (−1/−2) by up to as much again, either way.", "At a charge of −1, with two unpaired electrons and 80% of the atoms' spin on one Ni, it has 4 O at 1.82 to 2.12 Å, where Bi had 4 O at 2.04 to 2.28 Å, and lies 0.6 Å off the site. At a charge of −2, with one unpaired electron and 83% of the atoms' spin on one Ni, it has 4 O at 1.89 to 2.15 Å, where Bi had 4 O at 2.04 to 2.28 Å, and lies 0.6 Å off the site. At a charge of 0, with one unpaired electron and 68% of the atoms' spin on one Ni, it has 4 O at 1.76 to 1.93 Å, where Bi had 4 O at 2.04 to 2.28 Å, and lies 0.8 Å off the site. At a charge of +1, with two unpaired electrons and 85% of the atoms' spin on one Ni and one O, it has 4 O at 1.69 to 1.90 Å, where Bi had 4 O at 2.04 to 2.28 Å, and lies 0.8 Å off the site.", "At a charge of +3 it or the atoms near it can rearrange, but the best such structure that was found misses being stable by 0.40 eV where it comes nearest: it has 5 O at 1.78 to 1.90 Å, where Bi had 4 O at 2.04 to 2.28 Å, and lies 0.9 Å off the site, and one O atom has moved 1.4 Å off its site, and two O have formed a bond of 1.39 Å.", "At a charge of −1 the defect can capture a hole from the valence-band top, which frees 2.14 eV. The atoms then move, by 3.5 amu^½ Å in mass-weighted distance, and give 0.94 eV to phonons, so the emission peaks at 1.20 eV. Of that relaxation, 0.27 eV is the correction for the cell's size, mostly for the ions' polarisation beyond it. The motion and its forces are only those within the cell. By the forces that set off that motion, the phonons' mean energy is 49 meV, and so the Huang–Rhys factor is 19. That makes the band 0.51 eV wide at half its height in the cold, and 0.59 eV at 300 K. The two states' parabolas cross 0.39 eV up, which is the classical barrier to capture without light. Any error in HSE06's gap passes into these energies. Stiff modes rule the phonons' mean energy, so the Huang–Rhys factor is a lower bound. This isn't the light of a transition within Ni's own d or f shells, which wasn't calculated. The hole is taken from its band's edge, though by this method it first traps itself in this crystal, by 0.41 eV, which would lower the zero-phonon line by as much. In our tests in GaN, this method's emission peaks were 0.15 to 0.9 eV too low.", "At a charge of +3 at least one starting structure didn't settle, or rearranged the whole cell, and is left out. Where Ni has a partly filled d or f shell, its levels are less sure, since r²SCAN misplaces such a shell. At a charge of +3 a state with four unpaired electrons lay lowest in PBEsol, but had some of its charge in a band. So the one that was kept, with no unpaired electrons, may be an excited state, and that charge more stable than it seems. That near the conduction-band bottom, and at so high a charge, (−1/−2) may not lie in the gap at all, given the error of the correction for the cell's size.", "The levels on the other site are only for information, and are from r²SCAN+rVV10's energies in the first supercell, counted from HSE06's valence-band top. On Bi1 it costs 0.48 eV more in mid-gap, and has (+1/0) at 0.90 eV; (0/−1) at 2.29 eV; (−1/−3) at 3.67 eV.", "O₂ is taken as no richer than at 1000 K and 1 bar, and all else is at 0 K. With the Fermi level less than 0.38 eV below the conduction-band bottom its energy is below zero, so it would form until it had pushed the Fermi level back.", "The level (−1/−2) lies inside r²SCAN's own conduction band, and would leave the gap if it moved with that edge to HSE06's. Only the nearest neighbours are listed, so longer bonds may be left out. An element's sites are numbered in the order in which the structure lists them. In such a compound of Bi, HSE06's gap may be too wide as well as too narrow, and the levels' depths err with it. The edges' error also passes into the formation energies of charged states, and of those with a shallow or localised carrier."]}, "run_times": {"this_property": ["Our DFT code, r²SCAN single point, 2 runs (14 atoms): 7 s (36 k-points) and 18 s (160 k-points) on 4 vCPUs (AMD EPYC).", "Our DFT code, r²SCAN single point with band energies (14 atoms, 36 k-points, bands at 94 k-points): 7 s on 16 vCPUs (AMD EPYC).", "Our DFT code, r²SCAN single point with band energies, 3 runs (14 atoms): from 8 s (100 k-points, bands at 4 k-points) to 13 s (36 k-points, bands at 32 k-points) on 4 vCPUs (AMD EPYC), summing to 32 s.", "Our DFT code, HSE06 single point with band energies (14 atoms, 25 k-points, bands at 9 k-points): 52 s on 16 vCPUs (AMD EPYC).", "Our DFT code, r²SCAN DFPT Γ-point phonons, permittivity and Born charges with their ground state (14 atoms, 36 k-points, further k-points of its own for the field's response): 56 s on 4 vCPUs (AMD EPYC 9R45).", "pydefect, finite-size charge corrections, 81 runs: 2 to 4 s each on 4 vCPUs, summing to 3.1 min.", "Our DFT code, r²SCAN+rVV10 single point, 6 runs (56 atoms, 1 k-point): from 16 s to 47 s (spin-polarised, charged cell) on 4 vCPUs (Intel Xeon), summing to 3.2 min.", "Our DFT code, r²SCAN+rVV10 single point with band energies (14 atoms, 100 k-points, bands at 4 k-points): 16 s on 4 vCPUs (Intel Xeon).", "Its runs, timed or not, include those on the perfect crystal, and any on an element, but not those behind its hull of competing phases."]}}